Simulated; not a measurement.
{"formula": "LuMn6Ge6", "space_group": "P6/mmm", "property": "magnetic ground state among collinear orders", "method": {"name": "r²SCAN", "program": "dft", "known_error": "On metals of V to Ni other than oxides and halides in our tests, it told rightly whether a magnet has a net moment or is an antiferromagnet in 82 of 96, made strong magnets' net moments 14% too large on average, and gave moments to 13 of 22 that have no magnetic order. Its competing phases and elements may have used one too. Put on one zero, their energies agreed within 0.13 meV per atom in nine of ten, but about one magnetic run in fifty ended in another state."}, "notes": ["The moments are spins alone, and a site's is that within a sphere whose radius is about 0.4 of its atom's shortest bond.", "A label such as Ge2 counts that element's sites, in the structure's order.", "r²SCAN can give a metal moments that are too large, or that the real one lacks, and can choose the wrong order."], "caution": "Some of these results are doubtful; see the notes after them.", "structure": {"cell": {"a": 5.153, "c": 8.113}, "sites": [["Lu", "1a", 0, 0, 0], ["Mn", "6i", 0.5, 0, 0.2507], ["Ge", "2c", "1/3", "2/3", 0], ["Ge", "2d", "1/3", "2/3", 0.5], ["Ge", "2e", 0, 0, 0.3425]], "relaxed_in": "r²SCAN", "starting_structure": "a measured one from the Crystallography Open Database"}, "values": {"magnetic_order": "antiferromagnetic", "kind_of_order_is_decided_in_this_method": true, "net_moment_μB_per_formula_unit": 0.0, "site_moments_μB": {"Mn": [2.43, -2.43], "Ge2": [0.15, -0.15], "Ge3": [0.14, -0.14]}, "list_of_orders": [{"order": "the ground state's order (spins opposed in none of the Mn–Mn pairs at 2.57 Å, none at 4.06 Å and all at 4.09 Å)", "energy_meV_per_magnetic_atom": -19.5}, {"order": "parallel spins", "energy_meV_per_magnetic_atom": 0}, {"order": "spins opposed in none of the Mn–Mn pairs at 2.57 Å, all at 4.06 Å and none at 4.09 Å", "energy_meV_per_magnetic_atom": 26}, {"order": "spins opposed in none of the Mn–Mn pairs at 2.57 Å, all at 4.06 Å and all at 4.09 Å", "energy_meV_per_magnetic_atom": 31}]}, "measured": ["The measured magnetic order is antiferromagnetic, in a helical pattern, at 2 K (quoted by Schobinger-Papamantellos et al., Journal of Magnetism and Magnetic Materials, 2014).", "A real order can be non-collinear, or repeat over a longer distance than any of the few arrangements that are calculated."], "ground_state": {"method": "r²SCAN", "program": "dft", "energy_above_hull_meV_per_atom": 2}, "notes_on_the_results": {"notes": ["By their coarse meshes of k-points, the list's energies can be several meV off.", "Spins are parallel out to 4.04 Å, and opposed in all of the Mn–Mn pairs at 4.07 Å and in none at 4.46 Å. The spins form (001) layers 4.1 Å apart, two up and two down.", "This is the lowest state found from 19 collinear starts. The list's distances and energies, per Mn, are from rougher runs with fewer k-points, on the structure relaxed from parallel spins. With the two compared states relaxed and with the full k-points, this state lies 21 meV per Mn below parallel spins. The list leaves out further states, from +85 up."]}}